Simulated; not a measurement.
{"formula": "MnFe2Ge2", "space_group": "Pmma", "property": "magnetic moments under pressure", "method": {"name": "r²SCAN, from cells of slightly less and more volume with the shape and atoms relaxed, at 0 K", "program": "dft", "known_error": "In our tests of r²SCAN on three strongly magnetic metals, the net moment's fall with pressure was within 12% of the measured one in two of them, but three times too small in YFe₂, and in 29 crystals whose d ln m/d ln V was 1 or more, another meta-GGA found no magnetic order in half, and typically differed by a factor of two in the rest."}, "notes": ["The remaining notes are on the crystal's structure and ground state.", "r²SCAN puts the magnetic metals Cr, Fe and Co too low in energy beside many of their compounds, so one that has been made can seem unstable, most of all where that element is among its competing phases.", "r²SCAN can give a metal moments that are too large, or that the real one lacks, and can choose the wrong order."], "caution": "The crystal's structure or ground state is in some doubt; see the notes after the results.", "values": {"log_moment_slope_with_log_volume": 0.9, "hydrostatic_bulk_modulus_GPa": 111}, "structure": {"cell": {"a": 5.166, "b": 4.023, "c": 6.776}, "sites": [["Mn", "2a", 0, 0, 0], ["Fe", "2d", 0, 0.5, 0.5], ["Fe", "2f", 0.25, 0.5, 0.1817], ["Ge", "2e", 0.25, 0, 0.3779], ["Ge", "2f", 0.25, 0.5, 0.8206]], "relaxed_in": "r²SCAN", "starting_structure": "a calculated one from the Alexandria database"}, "ground_state": {"method": "r²SCAN", "program": "dft", "energy_above_hull_meV_per_atom": 65, "magnetic_order": "antiferromagnetic"}, "notes_on_the_results": {"notes": ["With 2% less and more volume (steps of 0.02 in ln V), and the shape and atoms relaxed, in the same magnetic order, the pressure changes by +2.32 and −2.10 GPa, which is a bulk modulus of 111 GPa. Each 1% of volume changes a by 0.36%, b by 0.36% and c by 0.28%.", "The integral of the spin density's size, which is 1.84 μB per atom, changes by −1.84% when squeezed and by +1.78% when stretched, so d ln m/d ln V is 0.90.", "The remaining notes are on the crystal's structure and ground state.", "In its magnetic order, a distortion shifts atoms by up to 0.08 Å, which is averaged out in the structure that is given."]}, "run_times": {"this_property": ["r²SCAN relaxation in a fixed cell, 6 runs (20 atoms, 320 k-points, spin-polarised): from 50 s (2 steps) to 1.8 min (5 steps) on 16 vCPUs, summing to 8.8 min."]}}